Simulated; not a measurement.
{"formula": "TlFeBr5", "space_group": "P-1", "property": "magnetic ground state among collinear orders", "method": {"name": "r²SCAN+U+rVV10 (U = 2.5 eV on Fe)", "program": "dft", "known_error": "On oxides and halides with a U in our tests, it told rightly whether a magnet has a net moment or is an antiferromagnet in 158 of 184, missed measured ordered moments by 0.3 μB on average, and gave an order to 10 of 11 that really have none. Its competing phases and elements may have used any of our builds. Put on one zero, their energies agreed within 0.13 meV per atom in nine of ten, but about one magnetic run in fifty ended in another state."}, "notes": ["The moments are spins alone, and a site's is that within a sphere whose radius is about 0.4 of its atom's shortest bond.", "A label such as Br2 counts that element's sites, in the structure's order.", "The values with spin–orbit coupling rest on a further run, with no atom moved and the spins started along c. All the others leave it out.", "In our tests on five chlorides and bromides, the gap in r²SCAN with a U was up to 1.5 eV too narrow."], "caution": "Some of these results are doubtful; see the notes after them.", "values": {"magnetic_order": "antiferromagnetic", "kind_of_order_is_decided_in_this_method": true, "net_moment_μB_per_formula_unit": 0.0, "site_moments_μB": {"Fe": [3.87, -3.87], "Br2": [0.11, -0.11], "Br3": [0.15, -0.15], "Br4": [0.11, -0.11], "Br5": [0.14, -0.14]}, "with_spin_orbit": {"sizes_of_spin_moments_μB": {"Fe": 3.86}}, "without_it_on_the_same_k_points": {"sizes_of_spin_moments_μB": {"Fe": 3.87}}, "list_of_orders": [{"order": "the ground state's order (spins opposed in none of the Fe–Fe pairs at 5.44 Å, none at 5.52 Å, all at 6.02 Å and none at 7.20 Å)", "energy_meV_per_magnetic_atom": -9.0}, {"order": "spins opposed in all of the Fe–Fe pairs at 5.44 Å, none at 5.52 Å, none at 6.02 Å and none at 7.20 Å", "energy_meV_per_magnetic_atom": -7.9}, {"order": "spins opposed in none of the Fe–Fe pairs at 5.44 Å, none at 5.52 Å, all at 6.02 Å and all at 7.20 Å", "energy_meV_per_magnetic_atom": -7.1}, {"order": "spins opposed in none of the Fe–Fe pairs at 5.44 Å, all at 5.52 Å, all at 6.02 Å and none at 7.20 Å", "energy_meV_per_magnetic_atom": -7.0}, {"order": "parallel spins", "energy_meV_per_magnetic_atom": 0}]}, "structure": {"cell": {"a": 7.38, "b": 7.673, "c": 9.416, "alpha": 98.08, "beta": 105.69, "gamma": 104.62}, "sites": [["Tl", "1a", 0, 0, 0], ["Tl", "1g", 0, 0.5, 0.5], ["Fe", "2i", 0.49, 0.1805, 0.7714], ["Br", "2i", 0.1104, 0.1993, 0.2635], ["Br", "2i", 0.1564, 0.7187, 0.146], ["Br", "2i", 0.3636, 0.8845, 0.6185], ["Br", "2i", 0.3952, 0.214, 0.9933], ["Br", "2i", 0.4005, 0.3992, 0.6414]], "relaxed_in": "r²SCAN+U+rVV10 (U = 2.5 eV on Fe)", "starting_structure": "a calculated one from the Alexandria database"}, "ground_state": {"method": "r²SCAN+U+rVV10", "program": "dft", "energy_above_hull_meV_per_atom": 71}, "notes_on_the_results": {"notes": ["By their coarse meshes of k-points, the list's energies can be several meV off.", "The crystal's relaxation moved far from the starting structure.", "Spins are parallel out to 5.52 Å, and opposed in all of the Fe–Fe pairs at 6.00 Å and in none at 7.21 Å. The spins form (010) layers 2.6 to 4.6 Å apart, two up and two down.", "This is the lowest state found from 22 collinear starts. The list's distances and energies, per Fe, are from rougher runs with fewer k-points, on the structure relaxed from parallel spins. With the two compared states relaxed and with the full k-points, this state lies 9.2 meV per Fe below parallel spins. The list leaves out further states, from −6.7 up."]}}